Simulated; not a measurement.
{"formula": "NaAuH2", "space_group": "R-3m", "property": "elastic stiffness", "method": {"name": "r²SCAN, from the stresses under strains of about 1% with the atoms relaxed, at 0 K", "program": "dft", "known_error": "In our tests of r²SCAN on semiconductors and insulators without moments, the bulk modulus was typically 6% from the measured one (167 crystals), and the shear modulus 4%, mostly too high (57)."}, "notes": ["The constants are the independent ones, in Voigt's notation, with x along a and y in the plane of a and b.", "The first three moduli are a polycrystal's, as Hill's means of Reuss's and Voigt's bounds, and they give the sound speeds and the Debye temperature. The hydrostatic bulk modulus is a single crystal's, in the limit of zero pressure. The minimum conductivity is Cahill's estimate of what vibrations alone would carry in the same solid fully disordered, at high temperature, and isn't the crystal's.", "An elastically stable crystal can still have unstable vibrations.", "The values leave out spin–orbit coupling.", "The remaining notes are on the crystal's structure and ground state.", "The gap in r²SCAN is typically 20 to 30% too narrow, by our tests.", "With spin–orbit coupling a gap in r²SCAN is usually too narrow, so it needn't be nearer the real one than the gap without."], "structure": {"cell": {"a": 3.647, "c": 15.051}, "sites": [["Na", "3a", 0, 0, 0], ["Au", "3b", 0, 0, 0.5], ["H", "6c", 0, 0, 0.3914]], "relaxed_in": "r²SCAN", "starting_structure": "a calculated one, made by putting other elements into a structure from the Materials Project or the Crystallography Open Database and relaxing it with the learned potential PET-OMat"}, "values": {"bulk_modulus_GPa": 22.6, "shear_modulus_GPa": 9.1, "young_modulus_GPa": 24.2, "poisson_ratio": 0.32, "elastically_stable": true, "elastic_constants_GPa": {"C11": 28.2, "C12": 13.6, "C13": 18.8, "C33": 61.7, "C44": 9.6, "C14": -1.9}, "density_g_per_cm3": 6.38, "hydrostatic_bulk_modulus_GPa": 20.7, "bulk_modulus_bounds_GPa": [20.7, 24.5], "shear_modulus_bounds_GPa": [8.5, 9.8], "universal_anisotropy_index": 0.91, "bulk_over_shear_modulus": 2.48, "young_moduli_along_x_y_z_GPa": [19.0, 19.0, 44.8], "linear_compressibilities_along_x_y_z_per_TPa": [22.9, 22.9, 2.24], "longitudinal_sound_speed_km_per_s": 2.34, "transverse_sound_speed_km_per_s": 1.2, "mean_sound_speed_km_per_s": 1.34, "debye_temperature_K": 164, "minimum_lattice_thermal_conductivity_W_per_m_K": 0.44}, "ground_state": {"method": "r²SCAN", "program": "dft", "energy_above_hull_meV_per_atom": 0, "magnetic_order": "none"}, "run_times": {"this_property": ["r²SCAN relaxation in a fixed cell for the elastic constants, 5 runs (4 atoms, 320 k-points): from 5 s (1 step) to 13 s (3 steps) on 4 vCPUs (Intel Xeon), summing to 43 s."]}}